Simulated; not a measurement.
{"formula": "Cr4SnS8", "space_group": "F-43m", "property": "lattice thermal conductivity", "of": {"temperature_K": 600}, "method": {"name": "the phonons' Boltzmann equation with three-phonon, four-phonon and isotope scattering but none by spins, and wave-like tunnelling between branches, on forces from r²SCAN", "program": "The DFT code, phono3py 4.13 and FourPhonon 1.3, with our own scripts for the force constants", "known_error": "In our test of r²SCAN near 300 K on 44 crystals that are bonded in three dimensions, it lay typically 13% above single crystals' measured values and 50% above polycrystals', and one in ten was off by a factor of 2. None of those was a metal or a magnet, or held hydrogen."}, "notes": ["The crystal is taken as perfectly ordered, and any mixing of its elements on one kind of site, as in a solid solution, would usually lower the conductivity, and greatly if their masses differ widely.", "The conductivity is a mean over directions, for the perfect lattice as it is at 0 K, whether or not that survives to this temperature.", "The strongest bonds set the cubic forces' share, which says little of a loosely held atom.", "The carriers' medians are weighted by the heat that each mode carries, and that of the free path needn't be the product of the other two. These medians follow whichever modes still carry the heat, so more scattering can raise them.", "Branches are counted from the lowest at each wavevector.", "The phonons' mesh has 729 wavevectors, and a listed mode's share of the heat is that of all its equivalent wavevectors together. The modes nearest Γ also stand for the longer waves that the mesh misses, so their shares, and those of the lowest frequencies, depend on the mesh.", "Tunnelling between branches is in the conductivity, and is left out of the shares of the heat and of the medians.", "An element's sites are numbered in the order in which the structure lists them.", "The heat capacity and the diffusivity too are the vibrations' alone.", "Wavevectors q are in the reciprocal axes of the conventional cell.", "The values leave out spin–orbit coupling.", "The remaining notes are on the crystal's structure and ground state.", "r²SCAN can choose the wrong magnetic order, or give one to a crystal that really has none."], "caution": "Some of these results are doubtful; see the notes after them.", "structure": {"cell": {"a": 10.074}, "sites": [["Cr", "16e", 0.3849, 0.3849, 0.3849], ["Sn", "4a", 0, 0, 0], ["S", "16e", 0.1388, 0.1388, 0.1388], ["S", "16e", 0.6169, 0.6169, 0.6169]], "relaxed_in": "r²SCAN", "starting_structure": "a calculated one from the Alexandria database"}, "values": {"conductivity_W_per_m_K": 6.6, "isotopically_pure_conductivity_W_per_m_K": 6.6, "conductivity_in_100_nm_grains_W_per_m_K": 3.8, "frequency_below_which_heat_is_carried_in_100_nm_grains_cm-1": {"50%": 67, "90%": 141}, "percent_of_heat_by_the_lowest_three_branches_in_100_nm_grains": 79, "lattice_thermal_diffusivity_mm2_per_s": 3.2, "isochoric_heat_capacity_MJ_per_m3_K": 2.04, "heat_carriers": {"median_free_path_nm": 60, "median_speed_km_per_s": 2.8, "median_lifetime_ps": 21, "percent_of_heat_capacity_that_carries_half_the_heat": 0.86}, "frequency_below_which_heat_is_carried_cm-1": {"50%": 55, "90%": 113}, "percent_of_heat_by_frequency_cm-1": {"0 to 20": 7, "20 to 40": 30, "40 to 60": 18, "60 to 80": 22, "80 to 100": 11, "100 to 120": 3, "120 to 140": 2, "140 to 160": 1, "over 160": 5}, "percent_of_heat_by_branch": {"1": 26, "2": 37, "3": 24, "4": 1, "5": 2, "6": 1, "7 to 39": 8}, "modes_that_carry_the_most_heat": [{"branch": 3, "at": "q = (1/9, 1/9, 1/9)", "equivalent_wavevectors": 8, "frequency_cm-1": 36, "speed_km_per_s": 5.5, "lifetime_ps": 44, "percent_of_heat": 6.5}, {"branch": 1, "at": "q = (2/9, 0, 0)", "equivalent_wavevectors": 6, "frequency_cm-1": 25, "speed_km_per_s": 3.2, "lifetime_ps": 130, "percent_of_heat": 4.8}, {"branch": 2, "at": "q = (2/9, 0, 0)", "equivalent_wavevectors": 6, "frequency_cm-1": 25, "speed_km_per_s": 3.2, "lifetime_ps": 130, "percent_of_heat": 4.8}, {"branch": 2, "at": "q = (1/3, 1/9, 1/9)", "equivalent_wavevectors": 24, "frequency_cm-1": 38, "speed_km_per_s": 2.9, "lifetime_ps": 40, "percent_of_heat": 3.6}, {"branch": 1, "at": "q = (1/9, 1/9, 1/9)", "equivalent_wavevectors": 8, "frequency_cm-1": 18, "speed_km_per_s": 2.8, "lifetime_ps": 93, "percent_of_heat": 3.6}, {"branch": 2, "at": "q = (1/9, 1/9, 1/9)", "equivalent_wavevectors": 8, "frequency_cm-1": 18, "speed_km_per_s": 2.8, "lifetime_ps": 93, "percent_of_heat": 3.6}, {"branch": 3, "at": "q = (2/9, 0, 0)", "equivalent_wavevectors": 6, "frequency_cm-1": 36, "speed_km_per_s": 4.9, "lifetime_ps": 39, "percent_of_heat": 3.3}, {"branch": 3, "at": "q = (1/3, 1/9, 1/9)", "equivalent_wavevectors": 24, "frequency_cm-1": 63, "speed_km_per_s": 4.8, "lifetime_ps": 13, "percent_of_heat": 3.2}], "heat_capacity_weighted_anharmonic_linewidth_percent_of_frequency": 1.4, "cubic_forces_at_classical_thermal_displacements_percent_of_harmonic": 24, "four_phonon_percent_of_heat_carrying_phonons_scattering": 9, "tunnelling_percent_of_conductivity": 3}, "ground_state": {"method": "r²SCAN", "program": "dft", "energy_above_hull_meV_per_atom": 16, "magnetic_order": "antiferromagnetic"}, "notes_on_the_results": {"notes": ["The force constants were fitted to the forces in 30 randomly displaced supercells, without the long-range forces of Born charges, which couldn't be calculated.", "The forces are those of the antiferromagnetic state that was calculated, at 0 K. Its spins then have less symmetry than the crystal, so the fit averages the force constants over their domains, and misses the harmonic forces by 6.3%. Heat that the spins carry is left out, and so is their scattering of phonons. That scattering would lower the lattice's part, above all where the spins are disordered. In our test at 300 K, MnF₂, MnO and MnTe, and NiO and Fe₂O₃ with a U, came out at 0.7 to 1.4 times their measured conductivities, but Cr₂O₃ at 3.4 times.", "The conductivity would be 10% higher without four-phonon scattering, and 1% lower in the relaxation-time approximation.", "Our own correction for the longest sound waves, which phono3py's mesh samples poorly, gives 13% of the conductivity.", "The grains' walls are taken to scatter every phonon. The conductivity in grains includes 0.17 W/(m K) of tunnelling, which was calculated again with the walls' scattering added to the modes' widths.", "By the fitted force constants, the lowest optical mode at Γ is 113 cm⁻¹, with 56% of its kinetic energy on Sn, 25% on S (14% on S1 and 11% on S2) and 20% on Cr; and the lowest mode of the waves that double the cell, at L, is 63 cm⁻¹, moving the atoms mostly across the wavevector, with 43% of its kinetic energy on S (21% on S1 and 22% on S2), 35% on Cr and 22% on Sn. A mode can be low because its atoms are heavy, so these shares needn't show which atom is held most loosely.", "A separate calculation of its harmonic spectrum, by frozen waves, found no imaginary mode at its own wavevectors.", "The remaining notes are on the crystal's structure and ground state.", "In its magnetic order, a distortion strains the crystal by up to 0.7% and shifts atoms by up to 0.06 Å, which is averaged out in the structure that is given.", "Without a U, the gap in r²SCAN of a compound with moments on an open d shell can be several times too narrow."]}, "run_times": {"this_property": ["Drawing of randomly displaced supercells: 2 s on 4 vCPUs (AMD EPYC).", "r²SCAN single point, 34 runs (spin-polarised): from 41 s (78 atoms, 2×2×2 k-mesh) to 4.1 min (130 atoms, 18 k-points) on 16 vCPUs (AMD EPYC), summing to 66 min.", "PBEsol+U single point, 6 runs (26 atoms, 25 k-points, spin-polarised): 15 to 56 s each on 4 vCPUs (AMD EPYC), summing to 3.6 min.", "PBEsol+U single point, 2 runs (26 atoms, spin-polarised): 22 s (108 k-points) and 24 s (128 k-points) on 16 vCPUs (AMD EPYC).", "PBEsol+U search for the lowest filling of the orbitals (26 atoms, 4 k-points, spin-polarised, light settings): 8 s on 4 vCPUs (AMD EPYC).", "PBEsol+U relaxation (26 atoms, 32 k-points, spin-polarised, 6 steps): 28 s on 16 vCPUs (AMD EPYC).", "PBEsol+U single point with band energies, 2 runs (26 atoms, 108 k-points, spin-polarised): 31 s (bands at 14 k-points) and 38 s (bands at 36 k-points) on 16 vCPUs (AMD EPYC).", "phono3py and FourPhonon, phonon Boltzmann transport with three-phonon scattering and randomly sampled four-phonon processes, after a fit of force constants to given forces (13 atoms, 729 three-phonon q-points): 79 s on 16 vCPUs (AMD EPYC).", "Together these used 19 vCPU-hours."]}}